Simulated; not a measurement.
{"material": "amorphous SiO₂/largely crystalline HfO₂ with an oxide layer of 75% Ge and 25% Dy", "family": "dipole layers between amorphous silica and largely crystalline hafnia", "design": {"dopant": "Dy", "codopant": "Ge", "share": 75}, "added_cations_1e14_per_cm2": {"Dy": 1.81, "Ge": 5.44}, "method": "Learned potentials made this structure. NEP89 quenched the two films, and PET-MAD relaxed them, and then, with every mass set to 25 u, melted the middle of the stack at 5000 K, held it at 3200 K for 4.5 ps, cooled it to 1400 K in 9 ps and then to 100 K, and relaxed it. r²SCAN in our DFT code at 500 eV (PAW, Γ point, dipole correction) then relaxed it for up to 12 steps, towards 0.12 eV/Å. Atoms tagged 0 stayed where the potentials put them, and those tagged 2 moved as one body. The undoped stacks' and crystalline oxides' values were calculated beforehand in our DFT code, with the same PAW files. A threshold shift is the vacuum step of a blank, which is the same stack with a layer of HfO₂, less this stack's. The learned potential is poor for open 4f shells, so it melted Y in place of Dy, and only the DFT relaxation tells the two apart. There Dy is trivalent, with its 4f electrons held in the core, so their levels are left out of the gap.", "check_against_measurements": "This method missed its check: for six elements, differences between mean shifts were 0.32 V off, where 0.25 was allowed and predicting no change gives 0.44. That supports a large change's direction, and not its size. The other quantities are unchecked. Measured with Dy alone, in other stacks: about −0.25 V from a 1 nm cap, of which an unknown share reached the interface (Van Elshocht et al., Journal of Vacuum Science and Technology B 27, 209, 2009). No measured shift was compared for Ge.", "limits": "There is no silicon channel, gate metal or fixed charge, and the layer was put at the interface by hand. The potentials have no explicit long-range electrostatics. PET-MAD's energies favour large dipoles more than r²SCAN's do, so it probably exaggerates differences between layers. The slab's free faces can set its gap. The melt's height is fixed by an assumed volume for each oxide, which the added thickness mostly repeats.", "note": "This is one small glass. Its step scatters from glass to glass by 0.6 to 1.2 V, depending on the layer, so only the mean of many is a prediction. A state's shares are as our DFT code divides it among the atoms, and another division would give other shares.", "caution": "Some of these results are doubtful; see the notes after them.", "zero_of_the_shifts": "The blank only adds HfO₂ to HfO₂, which should shift nothing, yet its vacuum step lies 0.26 ± 0.05 V from that of the stack with no layer, for an unknown cause. So the zero of these shifts is unsure by about that much, and those from the blank were mostly more negative than the measured ones. This layer's mean shift is negative from the blank and positive from the stack with no layer, so the calculation doesn't show which way it moves a threshold.", "threshold_shift_of_all_cells_V": {"mean": -0.14, "standard_error": 0.072, "cells": 127, "mean_from_the_stack_with_no_layer": 0.128}, "r2SCAN": {"vacuum_step_hafnia_less_silica_eV": -0.556, "slab_gap_eV": 2.18, "highest_filled_state_shares": {"O": 0.95, "Si": 0.0, "Hf": 0.05, "Ge": 0.0, "Dy": 0.0}, "lowest_empty_state_shares": {"O": 0.5, "Si": 0.02, "Hf": 0.03, "Ge": 0.44, "Dy": 0.01}, "threshold_shift_V": -1.004, "largest_force_left_eV_per_angstrom": 1.564, "dopants": {"Dy": {"effective_coordination_number": 5.27, "oxygen_bond_angstrom": 2.237, "share_of_its_oxygens_on_Si": 0.08, "share_of_its_oxygens_on_Hf": 0.75}, "Ge": {"effective_coordination_number": 3.61, "oxygen_bond_angstrom": 1.721, "share_of_its_oxygens_on_Si": 0.45, "share_of_its_oxygens_on_Hf": 0.35}}, "Si_O_Si_bridges": 42, "oxygens_on_one_Si": 12, "O_O_bonds": 0}, "structure_from_the_learned_potentials": {"cell_angstrom": [10.5, 10.5, 29.0], "elements": "O O Si O O O O Si Si O O Si O O O Si O O Si Si Si O O Si O O O Si O O Si Si O O O O O Si Si O O O Si Si O O Si O O Si O O O O O O O O O Si O Si Si O O O O Si Si O O Si O Hf O Hf O Hf Hf O O Hf Hf O O O O Hf O O O O O O O Hf O Hf O Hf O Hf O O Hf O O Hf O O O Hf O Hf O O O O O Hf O O O Hf O O O O Hf Hf O Hf Hf Hf O O O Hf O O O O O Hf O O Ge Dy Ge O O Ge O O O O O Ge O O O O O O Ge Dy Ge", "tags": "01110100010100111001001000001100110001001010111011101010000110101111011111221112112122221122211211111212211122222222111112111212122112122221122211111111111111111111111", "positions_angstrom": [[2.293, 9.936, 7.08], [8.315, 8.86, 11.267], [6.74, 9.007, 11.108], [2.972, 5.093, 10.919], [10.026, 10.475, 7.285], [1.222, 8.742, 14.108], [7.614, 9.796, 5.977], [3.198, 8.731, 6.486], [0.568, 2.601, 8.553], [4.489, 1.162, 12.19], [9.346, 1.275, 5.188], [3.578, 1.312, 10.866], [1.461, 1.271, 8.561], [9.196, 4.045, 5.32], [0.7, 3.607, 14.227], [6.707, 6.378, 9.608], [6.004, 8.765, 12.519], [6.15, 9.936, 8.132], [1.002, 10.329, 7.98], [9.695, 6.059, 10.745], [3.392, 6.002, 7.362], [3.493, 7.612, 7.639], [9.788, 2.022, 12.087], [0.441, 7.893, 5.686], [5.853, 1.203, 6.17], [0.282, 7.858, 7.327], [1.754, 5.787, 7.429], [6.083, 5.442, 6.628], [6.238, 7.856, 10.066], [4.178, 0.381, 9.663], [0.398, 6.431, 8.138], [9.341, 2.633, 6.109], [8.305, 6.24, 9.909], [3.726, 2.797, 10.241], [2.081, 8.043, 5.414], [0.166, 2.857, 7.011], [4.703, 9.292, 6.004], [3.04, 4.116, 9.641], [6.062, 10.117, 6.516], [10.09, 9.16, 5.104], [5.746, 3.522, 12.902], [6.029, 2.026, 8.631], [3.229, 5.497, 12.464], [9.2, 10.286, 5.88], [1.027, 9.511, 9.425], [1.535, 3.762, 9.139], [1.4, 9.873, 10.984], [9.614, 5.577, 7.542], [0.062, 9.726, 11.882], [2.027, 4.261, 14.87], [9.769, 2.505, 9.496], [6.267, 6.156, 8.071], [2.151, 6.631, 12.787], [4.55, 5.86, 6.161], [2.05, 0.866, 11.144], [10.116, 6.56, 5.174], [7.469, 5.895, 5.854], [5.995, 3.833, 6.632], [8.076, 2.392, 7.089], [5.732, 0.523, 9.25], [6.547, 0.019, 10.544], [9.087, 5.544, 5.965], [9.312, 3.052, 10.952], [3.85, 4.76, 8.332], [2.485, 8.893, 11.693], [3.069, 4.341, 13.608], [5.939, 5.188, 10.402], [2.36, 8.187, 13.182], [6.465, 2.39, 7.114], [9.957, 4.535, 11.18], [0.38, 6.509, 9.708], [9.504, 8.6, 12.323], [6.26, 7.094, 19.281], [7.976, 0.622, 19.854], [4.614, 0.542, 21.886], [8.106, 1.804, 23.465], [6.172, 9.244, 16.232], [1.203, 6.09, 19.858], [2.752, 3.577, 18.24], [6.352, 2.955, 23.894], [2.518, 3.542, 16.242], [6.611, 8.721, 18.07], [9.852, 4.39, 22.363], [5.311, 1.525, 14.886], [4.613, 5.792, 21.881], [9.859, 0.514, 23.839], [1.103, 0.548, 21.882], [4.608, 7.052, 23.462], [0.703, 10.286, 18.037], [0.36, 5.329, 17.935], [9.862, 8.205, 23.892], [8.109, 8.52, 22.079], [4.611, 8.519, 22.074], [6.451, 9.766, 20.166], [6.467, 4.648, 20.279], [4.607, 1.804, 23.465], [2.992, 0.107, 16.052], [4.679, 0.51, 19.648], [6.249, 1.85, 20.238], [6.423, 3.238, 18.774], [3.16, 1.749, 19.033], [1.104, 1.805, 23.464], [8.221, 9.975, 18.2], [1.103, 3.272, 22.072], [1.105, 7.055, 23.459], [2.879, 10.086, 20.295], [8.368, 2.254, 18.864], [9.736, 3.621, 18.323], [6.363, 0.514, 23.837], [4.606, 3.266, 22.07], [2.856, 5.762, 23.824], [9.859, 9.642, 22.366], [8.102, 5.798, 21.882], [2.855, 4.385, 22.36], [8.104, 3.271, 22.074], [1.098, 5.795, 21.879], [9.08, 5.258, 15.169], [2.63, 4.517, 20.161], [4.726, 9.577, 18.273], [8.152, 6.612, 14.146], [2.644, 7.281, 20.181], [2.856, 8.202, 23.89], [5.568, 1.511, 17.851], [4.876, 0.266, 16.36], [9.764, 4.686, 20.219], [6.357, 5.762, 23.838], [9.871, 10.142, 20.219], [6.356, 8.204, 23.896], [9.867, 8.735, 18.505], [6.362, 9.638, 22.368], [8.114, 0.547, 21.884], [1.358, 0.721, 19.636], [8.058, 6.061, 19.59], [6.355, 4.389, 22.365], [4.668, 4.141, 18.33], [9.854, 2.956, 23.892], [2.856, 0.513, 23.832], [8.108, 7.052, 23.466], [2.855, 2.954, 23.89], [10.005, 7.311, 19.895], [9.882, 0.586, 14.611], [1.108, 8.522, 22.068], [9.853, 5.764, 23.834], [2.859, 9.638, 22.365], [1.67, 5.828, 15.277], [8.913, 8.419, 13.811], [8.963, 1.614, 13.609], [4.382, 6.096, 19.632], [5.219, 7.562, 13.518], [3.768, 8.342, 14.033], [0.862, 2.606, 18.968], [1.359, 6.368, 16.872], [7.666, 5.595, 12.563], [7.705, 3.212, 10.954], [8.338, 7.461, 17.981], [0.639, 7.951, 17.0], [9.842, 2.946, 16.509], [5.737, 1.789, 13.263], [6.312, 6.944, 14.707], [7.887, 4.659, 18.16], [2.705, 5.95, 17.947], [9.932, 7.033, 12.008], [7.351, 1.092, 13.089], [4.722, 6.152, 12.581], [6.691, 4.394, 11.758], [0.993, 10.091, 15.724], [9.572, 3.569, 14.918]]}, "structure_after_r2SCAN": {"cell_angstrom": [10.5, 10.5, 29.0], "elements": "O O Si O O O O Si Si O O Si O O O Si O O Si Si Si O O Si O O O Si O O Si Si O O O O O Si Si O O O Si Si O O Si O O Si O O O O O O O O O Si O Si Si O O O O Si Si O O Si O Hf O Hf O Hf Hf O O Hf Hf O O O O Hf O O O O O O O Hf O Hf O Hf O Hf O O Hf O O Hf O O O Hf O Hf O O O O O Hf O O O Hf O O O O Hf Hf O Hf Hf Hf O O O Hf O O O O O Hf O O Ge Dy Ge O O Ge O O O O O Ge O O O O O O Ge Dy Ge", "tags": "01110100010100111001001000001100110001001010111011101010000110101111011111221112112122221122211211111212211122222222111112111212122112122221122211111111111111111111111", "positions_angstrom": [[2.293, 9.936, 7.08], [8.217, 8.897, 11.2], [6.63, 9.042, 11.069], [2.912, 5.127, 10.933], [10.026, 10.475, 7.285], [1.026, 8.784, 14.129], [7.614, 9.796, 5.977], [3.198, 8.731, 6.486], [0.568, 2.601, 8.553], [4.37, 1.116, 12.165], [9.346, 1.275, 5.188], [3.502, 1.33, 10.815], [1.461, 1.271, 8.561], [9.196, 4.045, 5.32], [0.433, 3.729, 14.17], [6.642, 6.419, 9.604], [5.895, 8.818, 12.481], [6.15, 9.936, 8.132], [1.002, 10.329, 7.98], [9.636, 6.115, 10.724], [3.392, 6.002, 7.362], [3.493, 7.612, 7.639], [9.697, 2.17, 12.132], [0.441, 7.893, 5.686], [5.853, 1.203, 6.17], [0.282, 7.858, 7.327], [1.754, 5.787, 7.429], [6.083, 5.442, 6.628], [6.144, 7.892, 10.031], [4.117, 0.406, 9.616], [0.398, 6.431, 8.138], [9.341, 2.633, 6.109], [8.235, 6.276, 9.932], [3.7, 2.826, 10.249], [2.081, 8.043, 5.414], [0.166, 2.857, 7.011], [4.703, 9.292, 6.004], [3.018, 4.149, 9.648], [6.062, 10.117, 6.516], [10.09, 9.16, 5.104], [5.563, 3.551, 12.774], [6.029, 2.026, 8.631], [3.112, 5.585, 12.475], [9.2, 10.286, 5.88], [0.978, 9.523, 9.431], [1.513, 3.776, 9.147], [1.31, 9.938, 10.976], [9.614, 5.577, 7.542], [-0.08, 9.843, 11.845], [1.808, 4.451, 14.882], [9.767, 2.507, 9.518], [6.267, 6.156, 8.071], [2.02, 6.71, 12.784], [4.55, 5.86, 6.161], [1.96, 0.926, 11.106], [10.116, 6.56, 5.174], [7.469, 5.895, 5.854], [5.995, 3.833, 6.632], [8.076, 2.392, 7.089], [5.684, 0.536, 9.222], [6.471, 0.068, 10.544], [9.087, 5.544, 5.965], [9.238, 3.145, 10.898], [3.85, 4.76, 8.332], [2.345, 8.97, 11.742], [2.865, 4.456, 13.647], [5.852, 5.266, 10.426], [2.202, 8.263, 13.228], [6.465, 2.39, 7.114], [9.907, 4.594, 11.164], [0.335, 6.554, 9.713], [9.396, 8.66, 12.263], [5.621, 7.415, 19.314], [7.334, 0.91, 19.873], [3.963, 0.883, 21.909], [7.455, 2.144, 23.488], [5.604, 9.464, 16.219], [0.491, 6.418, 19.932], [2.132, 3.842, 18.321], [5.701, 3.296, 23.917], [2.085, 3.665, 16.256], [6.001, 8.996, 18.089], [9.201, 4.73, 22.386], [5.145, 1.715, 14.876], [3.962, 6.132, 21.904], [9.208, 0.854, 23.862], [0.452, 0.888, 21.904], [3.957, 7.392, 23.485], [0.156, 10.461, 18.016], [0.249, 5.339, 17.956], [9.211, 8.545, 23.915], [7.458, 8.86, 22.102], [3.96, 8.859, 22.096], [5.803, 10.086, 20.169], [5.862, 4.97, 20.269], [3.956, 2.144, 23.488], [2.54, 0.41, 15.874], [4.039, 0.819, 19.678], [5.623, 2.158, 20.225], [5.821, 3.533, 18.782], [2.506, 2.03, 19.061], [0.453, 2.145, 23.487], [7.604, 10.252, 18.224], [0.452, 3.612, 22.095], [0.454, 7.395, 23.482], [2.266, 10.373, 20.302], [7.771, 2.521, 18.839], [9.128, 3.897, 18.503], [5.712, 0.854, 23.86], [3.955, 3.606, 22.093], [2.205, 6.103, 23.847], [9.208, 9.982, 22.388], [7.451, 6.138, 21.905], [2.204, 4.725, 22.383], [7.453, 3.611, 22.097], [0.447, 6.136, 21.902], [8.832, 5.439, 15.312], [1.981, 4.876, 20.14], [4.132, 9.948, 18.22], [8.029, 6.756, 14.099], [1.915, 7.598, 19.922], [2.205, 8.542, 23.913], [4.998, 1.856, 17.801], [4.388, 0.542, 16.366], [9.13, 4.978, 20.21], [5.706, 6.103, 23.861], [9.256, 10.419, 20.2], [5.705, 8.544, 23.918], [9.228, 9.004, 18.504], [5.711, 9.978, 22.391], [7.463, 0.887, 21.906], [0.704, 0.943, 19.676], [7.361, 6.373, 19.627], [5.704, 4.729, 22.388], [4.023, 4.371, 18.462], [9.203, 3.296, 23.915], [2.205, 0.853, 23.855], [7.457, 7.392, 23.489], [2.204, 3.294, 23.913], [9.284, 7.579, 19.895], [9.683, 0.881, 14.665], [0.458, 8.862, 22.091], [9.202, 6.104, 23.857], [2.208, 9.978, 22.388], [1.202, 5.929, 15.26], [8.757, 8.595, 13.739], [8.856, 1.304, 13.34], [3.715, 6.403, 19.597], [5.069, 7.682, 13.524], [3.618, 8.44, 14.052], [0.2, 2.817, 19.062], [1.109, 6.597, 16.888], [7.592, 5.546, 12.652], [7.64, 3.271, 10.921], [7.706, 7.74, 17.955], [0.109, 8.031, 17.02], [9.292, 2.983, 16.586], [5.507, 1.864, 13.248], [6.237, 7.117, 14.668], [7.346, 4.961, 18.165], [2.666, 6.335, 17.538], [9.8, 7.082, 12.025], [7.191, 1.203, 13.05], [4.601, 6.226, 12.642], [6.606, 4.436, 11.742], [0.68, 10.091, 15.825], [9.676, 3.955, 15.29]]}, "notes_on_the_results": {"known_limit": "Where our DFT code holds a lanthanide's 4f shell in the core, it uses pslibrary's PAW files with an added f projector. That projector was set by agreement with VASP, so a repeat in VASP isn't wholly independent. "}, "run_times": ["melt and quench of 2 cells with the learned potential PET-MAD, 64 runs (167 atoms): 2,056 to 4,812 s each on 4 vCPUs (AMD EPYC, Intel Xeon).", "r²SCAN relaxation in our DFT code, 127 runs (167 atoms): 103 to 2,742 s each on 16 vCPUs (AMD EPYC, Intel Xeon).", "HSE06 single point in our DFT code, 4 runs (167 atoms): 572 to 2,752 s each on 16 vCPUs (AMD EPYC, Intel Xeon)."]}